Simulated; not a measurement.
{"formula": "Cs2Sb2B2O7", "space_group": "P-3m1", "property": "relaxed structure and formation energy", "method": {"name": "r²SCAN", "program": "dft", "known_error": "On layered and molecular crystals in our tests, it missed measured formation enthalpies by 0.09 eV per atom on average, and without dispersion forces made volumes 4% too large. Its competing phases and elements may have used any of our builds. Put on one zero, their energies agreed within 0.13 meV per atom in nine of ten, but about one magnetic run in fifty ended in another state."}, "notes": ["A learned potential took the relaxation's first steps, and DFT finished it. No distortion of lower symmetry was looked for, except any that an order of spins or orbitals brings, so the crystal may be unstable against one.", "The values with spin–orbit coupling rest on a further run, with no atom moved. All the others leave it out.", "The hull is built from a list of measured and predicted phases of these elements, in the same method. Most of those were relaxed by a learned potential and then loosely by DFT, which in a few left the potential's cell as it was.", "A label such as O1 counts that element's sites, in the structure's order.", "The formation energy is relative to bcc Cs, rhombohedral Sb, α-rhombohedral B and O₂ molecules.", "Our list of phases has no other structure of this formula, so none was compared.", "The gap in r²SCAN is typically 20 to 30% too narrow, by our tests."], "structure": {"cell": {"a": 5.245, "c": 9.227}, "sites": [["Cs", "2d", "1/3", "2/3", 0.3735], ["Sb", "2d", "1/3", "2/3", 0.8984], ["B", "2c", 0, 0, 0.156], ["O", "1a", 0, 0, 0], ["O", "6i", 0.1529, 0.8471, 0.7821]], "relaxed_in": "r²SCAN", "before_relaxation": {"source": "a calculated one from the Open Quantum Materials Database", "space_group": "P-3m1", "cell": {"a": 5.253, "c": 8.757}, "sites": [["Cs", "2d", "1/3", "2/3", 0.3881], ["Sb", "2d", "1/3", "2/3", 0.8962], ["B", "2c", 0, 0, 0.1644], ["O", "1a", 0, 0, 0], ["O", "6i", 0.1532, 0.8468, 0.7693]]}}, "values": {"formation_energy_eV_per_atom": -2.008, "energy_above_hull_meV_per_atom": 44, "cohesive_energy_eV_per_atom": 4.99, "band_gap_eV": 3.45, "gap_is_direct": false, "least_direct_gap_eV": 3.69, "density_g_per_cm3": 4.86, "volume_Å3_per_atom": 16.91, "magnetic_order": "none", "formation_energy_with_spin_orbit_eV_per_atom": -2.003, "band_gap_with_spin_orbit_eV": 3.45, "least_direct_gap_with_spin_orbit_eV": 3.69, "dimensions_of_bonding": 2, "is_polar": false, "nearest_neighbours_Å": {"B–O": 1.44, "Sb–O": 1.96, "Cs–O": 2.99}, "neighbours": {"Cs": "6 O at 2.99 Å", "Sb": "3 O at 1.96 Å [SbO₃ trigonal pyramid]", "B": "4 O (1 at 1.44 and 3 at 1.50 Å)", "O1": "2 B at 1.44 Å (180° apart)", "O2": "1 B at 1.50 Å, 1 Sb at 1.96 Å (B–O–Sb 124°) and 2 Cs at 2.99 Å"}, "shortest_distances_of_other_pairs_Å": {"Sb–Sb": 3.56, "Cs–Cs": 3.82, "Cs–Sb": 3.93}, "lowest_mixture_of_other_formulas": [{"formula": "Cs2B4O7", "space_group": "P-1", "share_of_atoms": 0.5, "formation_energy_eV_per_atom": -2.551, "structure_is_by_analogy": true}, {"formula": "Cs2Sb4O7", "space_group": "P-1", "share_of_atoms": 0.5, "formation_energy_eV_per_atom": -1.551, "structure_is_from": "OQMD"}], "energy_above_that_mixture_meV_per_atom": 44}, "notes_on_the_results": {"notes": ["Through its 3 O, Sb shares corners with 3 B. Through its 4 O, B shares corners with 3 Sb and 1 B (B–O–B 180°). That count leaves out Cs.", "The strongest bonds, judged by their lengths, form layers, and the shortest contact between those is Cs–Cs at 3.82 Å.", "No moments survive from a start with parallel spins.", "The band gap is indirect, from Γ to K. The least direct gap lies at a point near k = (0.32, 0.32, 0). Here k is in the reciprocal axes of the conventional cell."]}, "run_times": {"relaxation_and_ground_state": ["The learned potential PET-MAD, first guess at the structure, which DFT may not use (13 atoms): 18 s on 4 vCPUs (AMD EPYC).", "r²SCAN single point, 3 runs (13 atoms): from 9 s (36 k-points) to 17 s (196 k-points) on 4 vCPUs (Intel Xeon), summing to 40 s.", "r²SCAN relaxation (13 atoms, 75 k-points, 5 steps): 17 s on 4 vCPUs (Intel Xeon).", "r²SCAN single point with band energies, 6 runs (13 atoms, 75 k-points): from 7 s (bands at 7 k-points) to 14 s (bands at 39 k-points) on 4 vCPUs (Intel Xeon), summing to 61 s.", "r²SCAN+SOC single point with band energies (13 atoms, 36 k-points, bands at 11 k-points): 10 s on 16 vCPUs (Intel Xeon).", "Together these used 12 vCPU-minutes."]}}